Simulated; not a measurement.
{"property": "formation energy and charge levels of a defect in a 2D semiconductor or insulator", "host": "monolayer PtS₂ (1T)", "formula": "PtS2", "defect": "an interstitial of Fe inside the layer", "symbol": "Fe_i", "series": ["Interstitials in monolayer PtS₂, with what is put in changing", "Monolayers with Fe as an interstitial, with the host changing"], "method": "Plane-wave PAW DFT in our DFT code, on a free-standing monolayer that repeats only in its plane, with no symmetry and no vibrations. r²SCAN+rVV10 made 111 rough relaxations in a cell of 36 sites at one k-point, from different sites, remade bonds, random moves and net spins, and from the lowest neutral shapes among 120 relaxations in a learned potential. The search had no starts from the learned potential PET-MAD. In 3,051 other cases its starts gave a neutral form over 0.1 eV (4% of a typical gap) below the other first starts' in 1.0%, and such a form of another defect in 2.4%. That test covered only neutral states. r²SCAN+rVV10 relaxed the lowest few at each charge in the main cell of 75 sites at Γ, and HSE06, which has no dispersion here, relaxed the lowest few of those, and each charge's shape at the next. r²SCAN+rVV10 also tried HSE06's lowest. rev-vdW-DF2 relaxed only r²SCAN+rVV10's lowest, or failing that HSE06's. Each of these three functionals has its own lattice, which is held. Forces were brought under 0.025 eV/Å. The charges from −2 to +2 were tried. The screened hybrid is a single point on HSE06's structure. It is r²SCAN with a share of exact exchange that follows the sheet's calculated screening, from 7% at short range to 100% at long range. Spin–orbit coupling is only in the values that name it, which are single points with any moment along the normal. Each listed charge's lowest state in the main cell was tested by our DFT code's search for lower electronic states. A charged cell is corrected to a lone defect by our own form of the dielectric-slab correction (after Komsa and others, Phys. Rev. X 4, 031044), with r²SCAN+rVV10's static polarisabilities and the far atoms' potentials.", "lab_check_and_known_error": "This kind missed its lab check for levels, sites and ionisation energies, and passed it for the type of doping. The levels were measured by tunnelling in Mo and W dichalcogenides on substrates, while these sheets are free, and are themselves uncertain by 0.1 to 0.35 eV. With spin–orbit shifts added, HSE06's one-electron levels missed 21 measured depths by 0.30 eV on average (14% of the gap, against a mark of 10%), mostly by being shallower, and ordered 87% of clearly different pairs rightly. Its charge transition levels missed 12 by 0.29 eV (15%), the screened hybrid's by 0.27 (14%), and both ordered only 55% rightly. HSE06 had the measured type of doping in 24 of 26 cases, and the site, shape or spin in 10 of 14, some of them measured on thicker crystals, and two hosts' ionisation energies missed by 3% on average. Before doubtful measurements were set aside those were 25 of 29, 10 of 15 and, for three hosts, 6%. No formation energy was checked against a measurement. In r²SCAN+rVV10, and mostly in Mo and W dichalcogenides, a cell about twice as large moved formation energies and levels by 0.02 eV on average (under 1% of the mean energy or gap), though a shallow carrier's can move by 0.2. In that functional VASP repeated 49 formation energies to 0.02 eV on average (0.7% of their mean size), and 99 levels to under 0.01 eV (0.3% of the gap). In 59 cases from across this kind, a search with three times the starts found an HSE06 state that was over 0.1 eV lower (4% of a typical gap) at 10 of 195 charges, by up to 0.85 eV, though at none in a Mo or W dichalcogenide.", "definitions": "A defect counts as named while its guests stay near their sites and no other atom leaves its own by most of a bond. Other defects of the same atoms, such as swaps, weren't searched in full. Charge transition levels are thermodynamic, between the lowest shapes and spins found at each charge, and include the weakly screened energy of charging a sheet in vacuum. Of the band gaps, only the screened hybrid's and G₀W₀'s have that energy too, so a level just beyond another method's edge (a negative depth) can be inside a free sheet's gap. The screened hybrid's depths can be a few tenths of an eV too large, as its gap is mostly wider than G₀W₀'s and lacks spin–orbit coupling. A substrate or a dielectric would narrow the gap, and make donors and acceptors shallower. A carrier spreads over the cell if its mean weight on the outer half of the atoms is over 60% of that on all. A charge that is only such a carrier isn't counted, and a method that doesn't hold a charge has no value for its levels. A defect that is positive at mid-gap acts as a donor, and one that is negative as an acceptor, while a neutral one may still be a deep trap. There two charges are given where a level lies within 0.1 eV, and a neutral defect's spread carrier counts as given up. The screening length is 2π times the in-plane polarisability. One-electron levels are Kohn–Sham eigenvalues above that method's valence band, aligned by the far atoms with no charge correction. They're among the ten bands on either side of the last filled one, less those that spread over the cell. Without spin or spin–orbit coupling each holds two electrons. HSE06's solid reservoirs have r²SCAN+rVV10's cells, which are scaled to its own minimum unless they hold layers, chains or molecules. In a limit that is rich in one of the host's elements, the monolayer sets the other's, and no further compound is considered. A method in which the monolayer is unstable against its elements has no such limits. Heights count from the bent sheet, and nearest atoms are in Å from the defect's middle, with z along the normal. Moments are Hirshfeld's. A small v is a vacancy.", "notes": ["HSE06 suits metals poorly, so its formation energies that rest on metallic Pt are less sure, though the levels don't rest on that. In HSE06, r²SCAN+rVV10 and rev-vdW-DF2 that metal has a cohesion of about 4.9, 6.1 and 5.9 eV an atom.", "The functionals differ over magnetic metals, and HSE06 suits them least, so formation energies from metallic Fe are less sure, though the levels don't rest on that. In HSE06, r²SCAN+rVV10 and rev-vdW-DF2 that metal has 2.9, 2.6 and 2.1 μB, and a cohesion of 3.3, 4.9 and 5.0 eV an atom.", "Fe_i(0) has another spin within 0.05 eV in HSE06, so its spin is undecided.", "Fe_i(-1) has another spin within 0.05 eV in HSE06, so its spin is undecided.", "In HSE06 the level to the charge +2 lies well inside the valence band, and isn't listed.", "In HSE06 the level to the charge -2 lies well inside the conduction band, and isn't listed."], "host_values": {"lattice_constants_Å": {"HSE06": [3.525], "r²SCAN+rVV10": [3.524], "rev-vdW-DF2": [3.551]}, "bonds_in_HSE06_Å": {"Pt–S": [2.38]}, "band_gap_eV": {"HSE06": 2.69, "screened hybrid": 3.16, "r²SCAN+rVV10": 2.06, "rev-vdW-DF2": 1.76, "r²SCAN+rVV10 with spin–orbit coupling": 2.02, "G₀W₀ from r²SCAN, on HSE06's structure": 3.03}, "valence_band_from_the_vacuum_eV": {"HSE06": -7.02, "screened hybrid": -7.26, "r²SCAN+rVV10": -6.68, "rev-vdW-DF2": -6.56, "r²SCAN+rVV10 with spin–orbit coupling": -6.6}, "static_screening_length_in_r²SCAN+rVV10_Å": 37.1, "carriers_trapped_by_the_perfect_sheet": {"about": "In the same cells and methods, the sheet with no defect was searched for a pair of holes or of electrons that traps itself, from joined atoms and broken bonds, and in HSE06 for a single carrier, from a few distortions. A positive depth means that they are lower trapped than in the band, and a negative one that the state is metastable. No barrier to trapping was calculated, and none of this was checked against a measurement.", "states": [{"carriers": "an electron", "structure_in_HSE06": "No bond is made or broken. The largest moment is 0.37 μB, on Pt.", "transition": "(0/-1)", "below_the_conduction_band_eV": {"HSE06": -0.29, "screened hybrid": 0.0}}, {"carriers": "a hole", "structure_in_HSE06": "No bond is made or broken. The largest moment is 0.27 μB, on S.", "transition": "(+1/0)", "above_the_valence_band_eV": {"HSE06": -0.38}}]}, "formation_energy_eV_per_formula_unit": {"HSE06": -1.43, "r²SCAN+rVV10": -1.1, "rev-vdW-DF2": -0.99}}, "formation_energy_when_neutral_eV": {"from bcc Fe": {"HSE06": 1.08, "r²SCAN+rVV10": 1.44, "rev-vdW-DF2": 1.85}}, "energy_released_as_the_free_neutral_atom_joins_the_sheet_eV": {"HSE06": 2.26, "r²SCAN+rVV10": 3.45, "rev-vdW-DF2": 3.18}, "charge_with_the_Fermi_level_at_mid_gap": {"HSE06": "0", "screened hybrid": "0", "r²SCAN+rVV10": "0", "rev-vdW-DF2": "0"}, "charges_stable_within_the_gap": {"HSE06": [1, 0, -1], "screened hybrid": [1, 0, -1]}, "charge_transition_levels": [{"transition": "(+1/0)", "from_the_vacuum_eV": {"HSE06": -6.2, "screened hybrid": -6.2, "r²SCAN+rVV10": -6.12, "rev-vdW-DF2": -6.08, "r²SCAN+rVV10 with spin–orbit coupling": -6.15}, "above_the_valence_band_eV": {"HSE06": 0.82, "screened hybrid": 1.07, "r²SCAN+rVV10": 0.55, "rev-vdW-DF2": 0.48, "r²SCAN+rVV10 with spin–orbit coupling": 0.45}, "below_the_conduction_band_eV": {"HSE06": 1.87, "screened hybrid": 2.09, "r²SCAN+rVV10": 1.51, "rev-vdW-DF2": 1.28, "r²SCAN+rVV10 with spin–orbit coupling": 1.57}}, {"transition": "(0/-1)", "from_the_vacuum_eV": {"HSE06": -5.12, "screened hybrid": -4.91, "r²SCAN+rVV10": -4.91, "rev-vdW-DF2": -5.05, "r²SCAN+rVV10 with spin–orbit coupling": -4.94}, "above_the_valence_band_eV": {"HSE06": 1.9, "screened hybrid": 2.36, "r²SCAN+rVV10": 1.77, "rev-vdW-DF2": 1.51, "r²SCAN+rVV10 with spin–orbit coupling": 1.66}, "below_the_conduction_band_eV": {"HSE06": 0.79, "screened hybrid": 0.8, "r²SCAN+rVV10": 0.29, "rev-vdW-DF2": 0.25, "r²SCAN+rVV10 with spin–orbit coupling": 0.35}}], "agreement_of_the_methods": "HSE06, r²SCAN+rVV10 and rev-vdW-DF2 agree on the sign of the formation energy from the elements, and span 0.77 eV, or 42% of the largest. HSE06, screened hybrid, r²SCAN+rVV10 and rev-vdW-DF2 agree on its charge at mid-gap. From the vacuum, the 4 functionals' (+1/0) levels span 0.12 eV, or 4% of HSE06's gap. From the vacuum, the 4 functionals' (0/-1) levels span 0.21 eV, or 8% of HSE06's gap.", "states": [{"charge": 1, "method": "HSE06", "net_spin_μB": 5, "structure": "One Pt lies 1.37 Å along the normal and 0.29 Å sideways from a site of Pt, with 3 S at 2.26 (×2) and 2.29 Å and 1 Fe at 2.47 Å. From it, that site's other neighbours are 3 S at 3.37 and 3.70 (×2) Å. One Fe lies 1.07 Å along the normal from a site of Pt, with 3 S at 2.26 and 2.28 (×2) Å and 1 Pt at 2.47 Å.", "largest_moments_μB": ["Fe 3.92", "Pt 0.23", "S 0.16", "S 0.15", "S 0.15"], "Bader_charges_e": ["Pt +0.17", "Fe +1.30"], "one_electron_levels_in_the_gap_eV": {"HSE06": ["0.13: up, filled, 70% on S, 28% on Pt", "1.61: up, empty, 51% on S, 48% on Pt", "2.64: up, empty, 59% on S, 41% on Pt", "0.11: down, filled, 70% on S, 28% on Pt", "1.64: down, empty, 49% on S, 45% on Pt, 6% on Fe", "2.03 (×2): down, empty, 53% on Fe, 29% on S, 18% on Pt", "2.12: down, empty, 46% on Fe, 34% on S, 20% on Pt", "2.40: down, empty, 65% on Fe, 21% on S, 14% on Pt", "2.45: down, empty, 62% on Fe, 24% on S, 15% on Pt"], "r²SCAN+rVV10 with spin–orbit coupling": ["0.10: filled", "0.15: filled", "0.93 (×2): empty", "1.15: empty", "1.27: empty", "1.37: empty", "1.51: empty", "1.61: empty", "1.95 (×2): empty", "2.01: empty"]}, "charge_correction_eV": 0.82, "nearest_atoms": ["Pt 0.17 0.10 1.37", "Fe -0.08 -0.05 -1.08", "S 1.86 -1.40 1.42", "S -0.28 2.31 1.42", "S 1.86 1.07 -1.39", "S -0.05 -2.30 -1.44", "S -2.01 1.11 -1.44", "S -1.81 -1.04 1.35", "Pt -1.79 -3.07 0.01", "Pt -3.55 -0.01 0.01", "Pt 1.62 3.00 0.04", "Pt 3.41 -0.09 0.04", "Pt -1.90 3.08 -0.08", "Pt 1.72 -3.18 -0.08"], "next_states_found": [{"higher_by_eV": {"HSE06": 0.28}, "net_spin_μB": 3, "structure": "One Pt lies 1.62 Å along the normal from a site of Pt, with 3 S at 2.29 Å and 1 Fe at 2.49 Å. From it, that site's other neighbours are 3 S at 3.73 Å. One Fe lies 0.87 Å along the normal from a site of Pt, with 3 S at 2.27 Å and 1 Pt at 2.49 Å. Its moments are opposed (a broken-symmetry state), so this isn't a true gap between multiplets."}, {"higher_by_eV": {"HSE06": 0.53}, "net_spin_μB": 3, "structure": "One Pt lies 1.53 Å along the normal and 0.14 Å sideways from a site of Pt, with 3 S at 2.24 Å and 1 Fe at 2.67 Å. From it, that site's other neighbours are 3 S at 3.63 and 3.80 (×2) Å. One Fe lies 1.13 Å along the normal from a site of Pt, with 3 S at 2.31 (×2) and 2.34 Å and 1 Pt at 2.67 Å."}]}, {"charge": 0, "method": "HSE06", "net_spin_μB": 6, "structure": "One Pt lies 1.51 Å along the normal and 0.24 Å sideways from a site of Pt, with 3 S at 2.28 (×2) and 2.36 Å and 1 Fe at 2.40 Å. From it, that site's other neighbours are 3 S at 3.48 and 3.74 (×2) Å. One Fe lies 0.88 Å along the normal from a site of Pt, with 3 S at 2.29 Å and 1 Pt at 2.40 Å.", "largest_moments_μB": ["Fe 3.92", "Pt 0.73", "S 0.23", "S 0.17", "S 0.15", "S 0.15", "S 0.08"], "Bader_charges_e": ["Pt +0.05", "Fe +1.31"], "one_electron_levels_in_the_gap_eV": {"HSE06": ["0.51: up, filled, 61% on S, 38% on Pt", "0.88: up, filled, 56% on S, 43% on Pt", "0.04: down, filled, 73% on S, 27% on Pt", "0.58: down, filled, 60% on S, 39% on Pt", "2.17: down, empty, 46% on Pt, 45% on S, 8% on Fe", "2.29: down, empty, 48% on Fe, 34% on S, 18% on Pt", "2.34: down, empty, 41% on Fe, 37% on S, 22% on Pt", "2.39: down, empty, 46% on Fe, 28% on S, 27% on Pt"], "r²SCAN+rVV10 with spin–orbit coupling": ["0.01: filled", "0.05: filled", "0.49 (×2): filled", "0.79: filled", "1.34: empty", "1.39: empty", "1.51: empty", "1.67: empty", "1.83: empty", "1.92: empty"]}, "nearest_atoms": ["Pt 0.11 0.06 1.52", "Fe -0.11 -0.06 -0.87", "S 1.82 1.05 -1.35", "S -0.21 2.32 1.45", "S 1.91 -1.34 1.45", "S -0.07 -2.29 -1.39", "S -2.02 1.08 -1.39", "S -1.93 -1.12 1.33", "Pt -1.84 -3.10 -0.01", "Pt -3.61 -0.04 -0.01", "Pt 3.42 -0.09 0.03", "Pt 1.63 3.01 0.03", "Pt -1.90 3.05 -0.03", "Pt 1.69 -3.17 -0.03"], "next_states_found": [{"higher_by_eV": {"HSE06": 0.04}, "net_spin_μB": 4, "structure": "One Pt lies 1.51 Å along the normal and 0.25 Å sideways from a site of Pt, with 3 S at 2.28 (×2) and 2.37 Å and 1 Fe at 2.41 Å. From it, that site's other neighbours are 3 S at 3.48 and 3.75 (×2) Å. One Fe lies 0.89 Å along the normal from a site of Pt, with 3 S at 2.29 Å and 1 Pt at 2.41 Å."}]}, {"charge": -1, "method": "HSE06", "net_spin_μB": 5, "structure": "One Pt lies 1.54 Å along the normal and 0.22 Å sideways from a site of Pt, with 3 S at 2.26 (×2) and 2.32 Å and 1 Fe at 2.54 Å. From it, that site's other neighbours are 3 S at 3.56, 3.77 and 3.82 Å. One Fe lies 0.99 Å along the normal from a site of Pt, with 3 S at 2.32 Å and 1 Pt at 2.54 Å.", "largest_moments_μB": ["Fe 3.56", "Pt 0.55", "S 0.20", "S 0.06", "S 0.06", "S 0.06", "S 0.06"], "Bader_charges_e": ["Pt +0.03", "Fe +1.11"], "one_electron_levels_in_the_gap_eV": {"HSE06": ["0.07 (×2): up, filled, 71% on S, 23% on Pt, 6% on Fe", "0.18 (×2): up, filled, 68% on S, 27% on Pt", "0.27: up, filled, 66% on S, 20% on Pt, 14% on Fe", "0.86: up, filled, 58% on S, 40% on Pt", "1.22: up, filled, 54% on S, 45% on Pt", "0.20: down, filled, 65% on S, 32% on Pt", "0.29: down, filled, 64% on S, 34% on Pt", "0.71: down, filled, 62% on Fe, 25% on S, 14% on Pt", "0.92: down, filled, 57% on S, 41% on Pt", "2.43: down, empty, 50% on S, 49% on Pt"], "r²SCAN+rVV10 with spin–orbit coupling": ["0.05 (×2): filled", "0.07: filled", "0.13: filled", "0.18: filled", "0.22: filled", "1.05: filled", "1.11 (×3): filled", "1.59: empty", "1.63: empty", "1.91: empty"]}, "charge_correction_eV": 0.81, "nearest_atoms": ["Pt 0.13 0.07 1.52", "Fe -0.06 -0.03 -1.00", "S 1.93 -1.30 1.41", "S -0.16 2.31 1.40", "S -1.87 -1.08 1.29", "S -0.04 -2.32 -1.40", "S 1.91 1.12 -1.38", "S -2.03 1.14 -1.44", "Pt -3.56 -0.02 -0.04", "Pt -1.80 -3.08 -0.02", "Pt 3.45 -0.06 0.02", "Pt 1.67 3.03 0.02", "Pt -1.86 3.07 -0.05", "Pt 1.73 -3.14 -0.04"], "next_states_found": [{"higher_by_eV": {"HSE06": 0.02}, "net_spin_μB": 3, "structure": "One Pt lies 1.53 Å along the normal and 0.23 Å sideways from a site of Pt, with 3 S at 2.26 (×2) and 2.33 Å and 1 Fe at 2.53 Å. From it, that site's other neighbours are 3 S at 3.52 and 3.82 (×2) Å. One Fe lies 0.99 Å along the normal from a site of Pt, with 3 S at 2.31 and 2.33 (×2) Å and 1 Pt at 2.53 Å. Its moments are opposed (a broken-symmetry state), so this isn't a true gap between multiplets."}, {"higher_by_eV": {"HSE06": 0.28}, "net_spin_μB": 5, "structure": "One Pt lies 1.53 Å along the normal from a site of Pt, with 3 S at 2.30 Å and 1 Fe at 2.35 Å. From it, that site's other neighbours are 3 S at 3.66 Å. One Fe lies 0.82 Å along the normal from a site of Pt, with 3 S at 2.29 Å and 1 Pt at 2.35 Å."}]}], "lowest_neutral_shapes_of_the_search": [{"method": "r²SCAN+rVV10, roughly, in the small cell", "above_the_lowest_eV": 0.0, "net_spin_μB": 6, "structure": "One Pt lies 1.48 Å along the normal and 0.21 Å sideways from a site of Pt, with 3 S at 2.27 (×2) and 2.34 Å and 1 Fe at 2.40 Å. From it, that site's other neighbours are 3 S at 3.50 and 3.69 (×2) Å. One Fe lies 0.91 Å along the normal from a site of Pt, with 3 S at 2.25 and 2.27 (×2) Å and 1 Pt at 2.40 Å."}, {"method": "r²SCAN+rVV10, roughly, in the small cell", "above_the_lowest_eV": 1.49, "net_spin_μB": 0, "structure": "One Pt lies 1.77 Å along the normal and 0.65 Å sideways from a site of Pt, with 3 S at 2.25 (×2) and 2.64 Å and 1 Fe at 2.33 Å. From it, that site's other neighbours are 3 S at 3.33 and 3.87 (×2) Å. One Fe lies 0.44 Å along the normal from a site of Pt, with 4 S at 2.14 (×2), 2.18 and 2.36 Å and 1 Pt at 2.33 Å."}, {"method": "r²SCAN+rVV10, roughly, in the small cell", "above_the_lowest_eV": 1.9, "net_spin_μB": 4, "structure": "One Pt lies 0.09 Å along the normal and 1.26 Å sideways from a site of Pt, with 3 S at 2.23, 2.30 and 2.32 Å, 1 Fe at 2.34 Å and 2 Pt at 2.58 and 2.75 Å. From it, that site's other neighbours are 3 S at 3.43, 3.59 and 3.75 Å. One Fe lies 0.57 Å along the normal and 1.02 Å sideways from a site of Pt, with 3 S at 2.23 and 2.25 (×2) Å and 3 Pt at 2.34, 2.80 and 2.82 Å. Of the host's atoms, these have drawn apart: Pt–S from 2.39 to 3.35 Å."}], "run_times": ["r²SCAN+rVV10 single point in our DFT code (36 atoms): 13 s on 4 vCPUs (AMD EPYC).", "r²SCAN+rVV10 rough relaxations of the search, up to eight in turn, in our DFT code, 21 runs (37 atoms): 116 to 1,157 s each on 4 vCPUs (AMD EPYC 9755).", "relaxations with a learned potential, and not DFT (37 atoms): 4 s on one shared H100.", "r²SCAN+rVV10 single point in our DFT code, 7 runs (75 to 76 atoms): 23 to 121 s each on 16 vCPUs (AMD EPYC, AMD EPYC 9755, Intel Xeon 6975P-C, Intel Xeon Platinum 8488C).", "r²SCAN+rVV10 relaxation in our DFT code, 15 runs (76 atoms): 113 to 317 s each on 16 vCPUs (AMD EPYC 9755, Intel Xeon 6975P-C, Intel Xeon Platinum 8259CL).", "HSE06 single point in our DFT code (75 atoms): 12 s on one H200.", "HSE06 relaxation in our DFT code, 16 runs (76 atoms): 12 to 41 s each on one H100.", "HSE06 search for a lower electronic state in our DFT code, 5 runs (76 atoms): 26 to 48 s each on one H100.", "r²SCAN+rVV10 search for a lower electronic state in our DFT code, 6 runs (76 atoms): 258 to 497 s each on 16 vCPUs (AMD EPYC 9755).", "screened hybrid single point in our DFT code (75 atoms): 20 s on one H200.", "screened hybrid single point with a search for a lower electronic state in our DFT code, 5 runs (76 atoms): 54 to 107 s each on one H100.", "rev-vdW-DF2 single point in our DFT code (75 atoms): 12 s on 16 vCPUs (AMD EPYC).", "rev-vdW-DF2 relaxation with a search for a lower electronic state in our DFT code, 5 runs (76 atoms): 123 to 199 s each on 16 vCPUs (AMD EPYC 9755, Intel Xeon 6975P-C).", "r²SCAN+rVV10 spin–orbit single point in our DFT code (75 atoms): 12 s on one H200.", "r²SCAN+rVV10 spin–orbit single point with a search for a lower electronic state in our DFT code, 5 runs (76 atoms): 23 to 64 s each on one H100."]}